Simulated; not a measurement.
{"step": "Mo((CH3)3CN)2(N(CH3)2)2* → Mo(CH3C(CH2)(CH3)N)((CH3)3CN)(N(CH3)2)2* + H*", "face": "Mo(321)", "about": "Part of a network of reactions for the thermal atomic layer deposition of Mo on itself. The slab was cut from the crystal at rev-vdW-DF2's lattice (a = 3.149 Å), and is 8.2 Å thick, with its lowest 45% of atoms held. It has narrow (110) terraces, between close-packed steps. In rev-vdW-DF2's tests of this slab with Cl, CO and an adatom, a finer k-mesh than the energies' moved an energy of adsorption by up to 0.02 eV (0.9%), a wider cell (where the site was the same) by 0.010 eV (0.5%), and more held layers by 0.007 eV (0.4%), where the percentages are of those energies' mean size.", "method": "Plane-wave PAW DFT in our DFT code. rev-vdW-DF2 made the structures and vibrations, from starts that learned potentials proposed, and r²SCAN+rVV10, optB88-vdW and RPBE are single points on those structures. optB88-vdW is close kin to rev-vdW-DF2, so their agreement shows little, and RPBE has no dispersion, so it binds large fragments too weakly. A star marks what is adsorbed. Each fragment is alone in its cell on a clean face, where a film that grows is crowded and rough. Energies are electronic, with no zero-point energy unless they say so. The slab is Mo99, with its lowest 45 atoms held, in a cell of 1.67 nm² by 27.5 Å, with a dipole correction. Its k-mesh is 2×2 shifted for structures and 2×2 shifted for energies, which are extrapolated from a Gaussian smearing of 0.2 eV. Each energy had a search for lower electronic states. rev-vdW-DF2's also tested for a magnet, and the other methods have spin only where it found one. Wavenumbers are with the slab held still, so by the reduced mass the stretch of a bond to one of its atoms is too low, by up to about half where that atom is much the lighter. Reactants and products are each at their lowest found, and apart, from runs that aren't among those timed here. For a metal complex that any cycle doses, a whole silane, H2, O2, O3 and N2O, that is only among the forms in which it lands from the gas. Free molecules and solids were relaxed in rev-vdW-DF2 too, in cells and meshes of their own, and each method has one cutoff for them and the slab. Atoms count as bonded within 1.22 times the sum of their covalent radii plus 0.1 Å, and hollows of different stacking aren't told apart.", "search": "The learned potential PET-MAD began 18 scans and 40 guesses with the bonds half made, and refined the lowest, which it also tried at 24 other places. Another learned potential climbed from 32 copies of the lowest tops. A second search began from a low pose of Mo((CH3)3CN)2(N(CH3)2)2* that DFT had relaxed. DFT tried 4 of the lowest paths, and a lower one may exist. Moves between sites and conformers are taken to be faster than the step. One calculator jumped between all these structures, which is the likely cause of any warning on its trajectory's energy.", "known_errors": ["Against 15 barriers of small molecules on Ru, Rh, Ir and NiAl, derived from measurements (three are those of functionals that match molecular beams, one of them RPBE), the mean absolute error was 0.41 eV (46% of the mean size) in rev-vdW-DF2, 0.50 (55%) in r²SCAN+rVV10, 0.35 (39%) in optB88-vdW and 0.16 (18%) in RPBE. On average rev-vdW-DF2 put the 7 from the gas 0.56 eV (77%) too low, the 5 splittings on the surface 0.29 eV (31%) too low and the 3 recombinations 0.28 eV (22%) too high. In rev-vdW-DF2, 29 differences between them of over 0.2 eV (0.87 on average) were 58% off, and 86% had the right sign. So rev-vdW-DF2 missed our pass mark (0.2 eV and 25%, with differences under 50% off and 85% right in sign). RPBE met it. Trends between faces are barely tested. No measured case had a halogen, a precursor or a large ligand, or was on Mo or a silicide.", "In all 26 whole reactions that were checked against tabulated enthalpies (of metal halides, carbonyls and RuO₄), all four methods put the way from the gaseous precursor to the film too far uphill, by a mean 1.6 to 1.9 eV a molecule (47% to 57% of the mean size). Their spread doesn't show this error, and how it's shared among the steps is unknown.", "A random 162 steps were searched again on PET-MAD alone, about three times as hard and from another seed. In rev-vdW-DF2 its top was over 0.1 eV lower (about 14% of a typical barrier) in 24, and that much higher in 11. Only 10 of the lower ones were converged saddles that lead to the products, and those were at most 0.5 eV lower.", "As a test of the program alone, VASP made r²SCAN+rVV10 single points on the same structures for 1099 steps of smaller fragments without spin. Its barriers differed from our DFT code's by a mean 0.004 eV (0.6% of their mean size), and by at most 0.03."], "outcome": "The top is a saddle that was converged on DFT's forces, with a negative curvature along its mode. DFT relaxations from its two sides gave the structures before and after it. Those could stop at 0.05 eV/Å, so either may be a shelf and no true minimum.", "reaction_energy_eV": {"rev-vdW-DF2": -0.85, "r²SCAN+rVV10": -0.99, "optB88-vdW": -0.78, "RPBE": -0.73, "range": "0.26 eV, 31% of their mean size (0.21 eV without RPBE)", "signs": "agree"}, "in_rev-vdW-DF2": {"apart": {"Mo((CH3)3CN)2(N(CH3)2)2*": "Mo to 5 Mo; N to 1 Mo (×4); C to 1 Mo; H to 1 Mo", "Mo(CH3C(CH2)(CH3)N)((CH3)3CN)(N(CH3)2)2*": "Mo to 5 Mo; C to 2 Mo; N to 1 Mo (×4); H to 1 Mo", "H*": "H to 2 Mo"}, "along_the_path": {"before": {"eV_against_the_top_on_the_structures_mesh": -0.47, "parting_C11–H13_Å": 1.13, "bonded": "Mo to 5 Mo; H to 1 Mo; N to 1 Mo (×4)"}, "top": {"eV_against_the_top_on_the_structures_mesh": 0.0, "parting_C11–H13_Å": 1.5, "bonded": "Mo to 5 Mo; C to 1 Mo; H to 1 Mo; N to 1 Mo (×4)"}, "after": {"eV_against_the_top_on_the_structures_mesh": -1.07, "parting_C11–H13_Å": 2.72, "bonded": "Mo to 5 Mo; C to 2 Mo; H to 2 Mo; N to 1 Mo (×4); H to 1 Mo"}}, "at_the_top": {"bonds_to_the_slab_Å": {"Mo1–Mo(s)": [2.78, 2.93, 2.97, 2.98, 3.08], "C11–Mo(s)": [2.37], "H13–Mo(s)": [1.82], "N15–Mo(s)": [2.02], "N29–Mo(s)": [1.97], "N34–Mo(s)": [2.11], "N43–Mo(s)": [2.21]}, "own_bonds_Å": {"C2–C6": 1.56, "C6–C7": 1.54, "C6–C11": 1.55, "Mo1–N15": 2.04, "C6–N15": 1.5, "C16–C20": 1.55, "C20–C21": 1.55, "C20–C25": 1.54, "Mo1–N29": 2.08, "C20–N29": 1.49, "Mo1–N34": 2.35, "C30–N34": 1.45, "N34–C35": 1.47, "C39–H41": 1.14, "Mo1–N43": 2.22, "C39–N43": 1.46, "N43–C44": 1.47}, "bader_charge_e": -1.92, "bader_charges_e": {"Mo1": 1.22, "C2": 0.02, "C6": 0.35, "C7": 0.02, "C11": -0.21, "N15": -1.12, "C16": 0.01, "C20": 0.36, "C21": -0.03, "C25": 0.02, "N29": -1.14, "C30": 0.3, "N34": -1.1, "C35": 0.29, "C39": 0.26, "N43": -1.09, "C44": 0.3}, "work_function_eV": {"clean": 4.46, "with_it": 3.37}, "d_band_centre_of_the_bonded_atoms_when_clean_eV": -0.18, "largest_move_of_a_slab_atom_Å": 0.27, "structure_Å": "Mo1 0.00 0.00 1.29; C2 -4.14 -0.31 2.53; H3 -5.07 0.15 2.88; H4 -4.35 -0.72 1.52; H5 -3.94 -1.17 3.18; C6 -2.99 0.74 2.53; C7 -2.35 0.70 3.93; H8 -1.67 1.55 4.09; H9 -3.13 0.74 4.71; H10 -1.78 -0.23 4.06; C11 -3.71 2.10 2.33; H12 -3.02 2.97 2.31; H13 -4.93 1.86 1.49; H14 -4.38 2.28 3.18; N15 -1.96 0.52 1.46; C16 3.18 -1.93 3.64; H17 2.38 -2.43 4.20; H18 3.50 -2.57 2.81; H19 4.03 -1.81 4.33; C20 2.76 -0.53 3.13; C21 4.11 0.15 2.77; H22 4.00 1.09 2.20; H23 4.70 0.38 3.67; H24 4.73 -0.60 2.21; C25 2.05 0.19 4.28; H26 2.67 0.18 5.19; H27 1.81 1.23 4.04; H28 1.11 -0.33 4.52; N29 1.90 -0.58 1.92; C30 -2.01 -2.49 2.25; H31 -2.30 -2.21 3.28; H32 -2.69 -2.00 1.54; H33 -2.18 -3.60 2.23; N34 -0.63 -2.16 1.95; C35 0.19 -2.89 2.93; H36 0.16 -2.39 3.92; H37 -0.17 -3.92 3.05; H38 1.23 -2.93 2.60; C39 2.02 2.52 1.72; H40 2.70 1.89 1.14; H41 2.15 3.62 1.43; H42 2.33 2.53 2.79; N43 0.64 2.11 1.53; C44 -0.16 2.93 2.46; H45 0.08 2.69 3.51; H46 -1.23 2.77 2.29; H47 0.08 4.01 2.31; Mo(s) -0.15 -0.57 -1.43; Mo(s) -2.16 1.01 -0.48; Mo(s) 0.20 2.41 -0.61; Mo(s) 0.06 -2.71 0.03; Mo(s) 2.37 -1.28 0.15; Mo(s) -4.14 2.68 0.07"}}, "notes": ["Whatever has over nine atoms other than H is in a wider cell than the rest. Each energy is taken against its own cell's clean slab."], "run_times": ["a search for a fragment's poses with the learned potential PET-MAD (146 atoms): 4,624 s on 16 vCPUs (Intel Xeon).", "a search for a step's saddles with the learned potential PET-MAD, 2 runs (146 atoms): 2,346 to 3,076 s each on 16 vCPUs (AMD EPYC 9755, Intel Xeon).", "rev-vdW-DF2 search for a saddle and its ends in our DFT code, with the learned potential PET-MAD choosing the steps, 3 runs (146 atoms): 1,320 to 4,413 s each on 16 vCPUs (AMD EPYC 9755, Intel Xeon).", "rev-vdW-DF2 relaxation of a slab in our DFT code (99 atoms): 82 s on 16 vCPUs (AMD EPYC).", "rev-vdW-DF2 single point on a slab in our DFT code, with a search for lower electronic states, 3 runs (99 to 146 atoms): 55 to 1,694 s each on 16 vCPUs (AMD EPYC, AMD EPYC 9755).", "r²SCAN+rVV10 single point on a slab in our DFT code, with a search for lower electronic states, 2 runs (99 to 146 atoms): 239 to 813 s each on 16 vCPUs (AMD EPYC, AMD EPYC 9755).", "optB88-vdW single point on a slab in our DFT code, with a search for lower electronic states, 2 runs (99 to 146 atoms): 105 to 184 s each on 16 vCPUs (AMD EPYC, AMD EPYC 9755).", "RPBE single point on a slab in our DFT code, with a search for lower electronic states, 2 runs (99 to 146 atoms): 40 to 175 s each on 16 vCPUs (AMD EPYC, AMD EPYC 9755).", "searches for saddles and their ends with a learned potential, and not DFT (146 atoms): 24 s on one shared H100.", "rev-vdW-DF2 force constants of an adsorbate by finite differences in our DFT code, 8 runs (146 atoms): 2,150 to 3,792 s each on 16 vCPUs (AMD EPYC 9755, Intel Xeon 6975P-C)."]}